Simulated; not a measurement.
{"formula": "KAgO", "space_group": "I4/mmm", "property": "self-trapping of a carrier as a small polaron", "of": {"carrier": "hole"}, "method": {"name": "r²SCAN supercell at one k-point, searched from several distortions in PBEsol, with the carrier's self-interaction avoided by taking its energy from an orbital of the distorted, neutral cell and its forces from a run with a twentieth of it, and corrected for the cell's size", "program": "VASP 6.6.1, with our DFT code for the permittivities, and pydefect 0.10.1 for the correction", "known_error": "In 34 cases in oxides and halides, of which only three were free holes, it agreed with measurement on whether a carrier traps itself."}, "notes": ["A starting distortion around a single atom was calculated for O and Ag, and for no other element.", "The remaining notes are on the crystal's structure and ground state.", "r²SCAN puts Cu's and Ag's filled d levels too high, so such a compound's gap is typically 0.8 to 1.5 eV too narrow, and can close."], "caution": "Some of these results are doubtful; see the notes after them.", "structure": {"cell": {"a": 9.837, "c": 5.447}, "sites": [["K", "8i", 0.3213, 0, 0], ["Ag", "8h", 0.3513, 0.3513, 0], ["O", "8j", 0.2049, 0.5, 0]], "relaxed_in": "r²SCAN", "starting_structure": "a measured one from the Crystallography Open Database"}, "values": {"trapping_energy_eV": 0.0}, "ground_state": {"method": "r²SCAN", "program": "our DFT code", "energy_above_hull_meV_per_atom": 0, "magnetic_order": "none"}, "notes_on_the_results": {"notes": ["The supercell has 48 atoms, and its images lie 10.9 Å apart. In that cell, at one mean-value k-point, away from Γ, VASP relaxed two starting distortions with PBEsol, and then with r²SCAN the lowest that stayed localised and the likeliest that didn't. In r²SCAN, at that k-point, the undistorted cell's highest filled orbital is 65% on O and 32% on Ag, counting only what lies within spheres about the atoms.", "No self-trapped hole was found. Held on and around one O (one with 2 Ag and 4 K neighbours), it costs 0.06 eV more than a free hole at the valence-band top, and is on the verge of spreading out. So the trapping energy is given as 0, though that cost is within this method's error. A large polaron, wider than the cell, isn't ruled out."]}, "run_times": {"this_property": ["Our DFT code, r²SCAN single point (12 atoms, 45 k-points): 5 s on 4 vCPUs (Intel Xeon).", "Our DFT code, r²SCAN DFPT Γ-point phonons, permittivity and Born charges with their ground state (12 atoms, 81 k-points, further k-points of its own for the field's response): 36 s on 16 vCPUs (AMD EPYC).", "pydefect, finite-size charge corrections, 3 runs: 2 to 4 s each on 4 vCPUs (Intel Xeon), summing to 8 s."]}}